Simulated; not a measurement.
{"series": "dissociative adsorption, as the reaction changes (crystal: Si; face: (001)-2×1; cover of the other sites: none; top layers: with its top three layers of Ge; at whichever two nearby dimer atoms give the lowest path (bare Ge and bare Ge))", "what_changes": "the reaction", "about": "These values are gathered from the members' own records, and the series may have further members that aren't given here. A pair of members is compared in the methods that have both. The methods disagree on it if two put it in opposite orders, each by more than any stated margin, and it's otherwise too close to tell if one is within that margin. Signs are counted likewise. A percentage is null where the mean size is within the margin. Agreement between methods doesn't show that they're right.", "quantities": [{"quantity": "the barrier from the lowest earlier minimum on the surface to the saddle, in eV", "methods_and_checks": ["Plane-wave PAW DFT on slabs in the DFT code, with no zero-point terms. A learned potential proposed the structures, r²SCAN+rVV10 converged them, and any other method is a single point on those. This sort of step missed our check against measurements. Against 3 measured activation energies of hydrides' and HCl's sticking on Si(001) and Ge(001), with zero-point terms added and the lowest of our mechanisms for each, r²SCAN+rVV10 was off by 0.33 eV on average (98% of their mean size), and too low in each. On the same structures the error was 0.26 eV (77%) in HSE06-D3(BJ), 0.21 eV (62%) in rev-vdW-DF2, 0.19 eV (57%) in RPBE. An apparent activation energy of sticking is only a rough measure of the saddle's energy from the gas. RPBE has no dispersion term, so can put a state that dispersion binds, as it does a large adsorbed molecule, far too high. The methods' agreement is therefore also counted without it."], "members": [{"member": "Ge₂H₆(g) → GeH₃* + GeH₃*", "r²SCAN+rVV10": 0.62, "HSE06-D3(BJ)": 0.6, "rev-vdW-DF2": 0.68, "RPBE": 0.93}, {"member": "SiHCl₃(g) → SiHCl₂* + Cl*", "r²SCAN+rVV10": 0.42, "HSE06-D3(BJ)": 0.42, "rev-vdW-DF2": 0.47, "RPBE": 0.6}, {"member": "SiH₂Cl₂(g) → SiH₂Cl* + Cl*", "note": "A path with no barrier was found."}, {"member": "Si₂H₆(g) → SiH₃* + SiH₃*", "r²SCAN+rVV10": 0.92, "HSE06-D3(BJ)": 0.97, "rev-vdW-DF2": 1.04, "RPBE": 0.98}], "agreement": {"margin": 0.03, "all methods but RPBE": {"on_each_member's_sign": {"agree": 3, "disagree": 0}, "on_each_pair's_order": {"agree": 3, "disagree": 0}}, "all methods": {"on_each_member's_sign": {"agree": 3, "disagree": 0}, "on_each_pair's_order": {"agree": 3, "disagree": 0}}, "HSE06-D3(BJ) against r²SCAN+rVV10": {"on_each_member's_sign": {"agree": 3, "disagree": 0}, "on_each_pair's_order": {"agree": 3, "disagree": 0}, "mean_difference": 0.01, "mean_absolute_difference_as_percent_of_the_mean_size": 3.6, "mean_absolute_difference_in_changes_between_members_as_percent_of_their_mean_size": 14.0}, "rev-vdW-DF2 against r²SCAN+rVV10": {"on_each_member's_sign": {"agree": 3, "disagree": 0}, "on_each_pair's_order": {"agree": 3, "disagree": 0}, "mean_difference": 0.0767, "mean_absolute_difference_as_percent_of_the_mean_size": 11.7, "mean_absolute_difference_in_changes_between_members_as_percent_of_their_mean_size": 14.0}, "RPBE against r²SCAN+rVV10": {"on_each_member's_sign": {"agree": 3, "disagree": 0}, "on_each_pair's_order": {"agree": 3, "disagree": 0}, "mean_difference": 0.183, "mean_absolute_difference_as_percent_of_the_mean_size": 28.1, "mean_absolute_difference_in_changes_between_members_as_percent_of_their_mean_size": 50.0}}}, {"quantity": "the largest rise on the whole way from the reactants to the products, any desorption included, in eV", "methods_and_checks": ["Plane-wave PAW DFT on slabs in the DFT code, with no zero-point terms. A learned potential proposed the structures, r²SCAN+rVV10 converged them, and any other method is a single point on those. This sort of step missed our check against measurements. Against 3 measured activation energies of hydrides' and HCl's sticking on Si(001) and Ge(001), with zero-point terms added and the lowest of our mechanisms for each, r²SCAN+rVV10 was off by 0.33 eV on average (98% of their mean size), and too low in each. On the same structures the error was 0.26 eV (77%) in HSE06-D3(BJ), 0.21 eV (62%) in rev-vdW-DF2, 0.19 eV (57%) in RPBE. An apparent activation energy of sticking is only a rough measure of the saddle's energy from the gas. RPBE has no dispersion term, so can put a state that dispersion binds, as it does a large adsorbed molecule, far too high. The methods' agreement is therefore also counted without it."], "members": [{"member": "Ge₂H₆(g) → GeH₃* + GeH₃*", "r²SCAN+rVV10": 0.62, "HSE06-D3(BJ)": 0.6, "rev-vdW-DF2": 0.68, "RPBE": 1.07}, {"member": "SiHCl₃(g) → SiHCl₂* + Cl*", "r²SCAN+rVV10": 0.42, "HSE06-D3(BJ)": 0.42, "rev-vdW-DF2": 0.47, "RPBE": 0.78}, {"member": "SiH₂Cl₂(g) → SiH₂Cl* + Cl*", "note": "A path with no barrier was found. The rise from the adsorbed complex is unknown."}, {"member": "Si₂H₆(g) → SiH₃* + SiH₃*", "r²SCAN+rVV10": 0.92, "HSE06-D3(BJ)": 0.97, "rev-vdW-DF2": 1.04, "RPBE": 1.21}], "agreement": {"margin": 0.03, "all methods but RPBE": {"on_each_member's_sign": {"agree": 3, "disagree": 0}, "on_each_pair's_order": {"agree": 3, "disagree": 0}}, "all methods": {"on_each_member's_sign": {"agree": 3, "disagree": 0}, "on_each_pair's_order": {"agree": 3, "disagree": 0}}, "HSE06-D3(BJ) against r²SCAN+rVV10": {"on_each_member's_sign": {"agree": 3, "disagree": 0}, "on_each_pair's_order": {"agree": 3, "disagree": 0}, "mean_difference": 0.01, "mean_absolute_difference_as_percent_of_the_mean_size": 3.6, "mean_absolute_difference_in_changes_between_members_as_percent_of_their_mean_size": 14.0}, "rev-vdW-DF2 against r²SCAN+rVV10": {"on_each_member's_sign": {"agree": 3, "disagree": 0}, "on_each_pair's_order": {"agree": 3, "disagree": 0}, "mean_difference": 0.0767, "mean_absolute_difference_as_percent_of_the_mean_size": 11.7, "mean_absolute_difference_in_changes_between_members_as_percent_of_their_mean_size": 14.0}, "RPBE against r²SCAN+rVV10": {"on_each_member's_sign": {"agree": 3, "disagree": 0}, "on_each_pair's_order": {"agree": 3, "disagree": 0}, "mean_difference": 0.367, "mean_absolute_difference_as_percent_of_the_mean_size": 56.1, "mean_absolute_difference_in_changes_between_members_as_percent_of_their_mean_size": 32.0}}}, {"quantity": "the saddle's energy from the gas, in eV", "methods_and_checks": ["Plane-wave PAW DFT on slabs in the DFT code, with no zero-point terms. A learned potential proposed the structures, r²SCAN+rVV10 converged them, and any other method is a single point on those. This sort of step missed our check against measurements. Against 3 measured activation energies of hydrides' and HCl's sticking on Si(001) and Ge(001), with zero-point terms added and the lowest of our mechanisms for each, r²SCAN+rVV10 was off by 0.33 eV on average (98% of their mean size), and too low in each. On the same structures the error was 0.26 eV (77%) in HSE06-D3(BJ), 0.21 eV (62%) in rev-vdW-DF2, 0.19 eV (57%) in RPBE. An apparent activation energy of sticking is only a rough measure of the saddle's energy from the gas. RPBE has no dispersion term, so can put a state that dispersion binds, as it does a large adsorbed molecule, far too high. The methods' agreement is therefore also counted without it."], "members": [{"member": "Ge₂H₆(g) → GeH₃* + GeH₃*", "r²SCAN+rVV10": 0.03, "HSE06-D3(BJ)": -0.17, "rev-vdW-DF2": 0.17, "RPBE": 1.07}, {"member": "SiHCl₃(g) → SiHCl₂* + Cl*", "r²SCAN+rVV10": 0.0, "HSE06-D3(BJ)": -0.14, "rev-vdW-DF2": 0.11, "RPBE": 0.78}, {"member": "SiH₂Cl₂(g) → SiH₂Cl* + Cl*", "note": "A path with no barrier was found."}, {"member": "Si₂H₆(g) → SiH₃* + SiH₃*", "r²SCAN+rVV10": 0.37, "HSE06-D3(BJ)": 0.23, "rev-vdW-DF2": 0.58, "RPBE": 1.21}], "agreement": {"margin": 0.03, "all methods but RPBE": {"on_each_member's_sign": {"agree": 1, "disagree": 2}, "on_each_pair's_order": {"agree": 2, "disagree": 0, "too_close_to_tell": 1}}, "all methods": {"on_each_member's_sign": {"agree": 1, "disagree": 2}, "on_each_pair's_order": {"agree": 2, "disagree": 0, "too_close_to_tell": 1}}, "HSE06-D3(BJ) against r²SCAN+rVV10": {"on_each_member's_sign": {"agree": 1, "disagree": 0, "too_close_to_tell": 2}, "on_each_pair's_order": {"agree": 2, "disagree": 0, "too_close_to_tell": 1}, "mean_difference": -0.16, "mean_absolute_difference_as_percent_of_the_mean_size": 120.0, "mean_absolute_difference_in_changes_between_members_as_percent_of_their_mean_size": 16.2}, "rev-vdW-DF2 against r²SCAN+rVV10": {"on_each_member's_sign": {"agree": 1, "disagree": 0, "too_close_to_tell": 2}, "on_each_pair's_order": {"agree": 2, "disagree": 0, "too_close_to_tell": 1}, "mean_difference": 0.153, "mean_absolute_difference_as_percent_of_the_mean_size": 115.0, "mean_absolute_difference_in_changes_between_members_as_percent_of_their_mean_size": 27.0}, "RPBE against r²SCAN+rVV10": {"on_each_member's_sign": {"agree": 1, "disagree": 0, "too_close_to_tell": 2}, "on_each_pair's_order": {"agree": 2, "disagree": 0, "too_close_to_tell": 1}, "mean_difference": 0.887, "mean_absolute_difference_as_percent_of_the_mean_size": 665.0, "mean_absolute_difference_in_changes_between_members_as_percent_of_their_mean_size": 70.3}}}, {"quantity": "the adsorption energy, in eV", "methods_and_checks": ["Plane-wave PAW DFT on slabs in the DFT code, with no zero-point terms. A learned potential proposed the structures, r²SCAN+rVV10 converged them, and any other method is a single point on those. This sort of step missed our check against measurements. Against 3 measured activation energies of hydrides' and HCl's sticking on Si(001) and Ge(001), with zero-point terms added and the lowest of our mechanisms for each, r²SCAN+rVV10 was off by 0.33 eV on average (98% of their mean size), and too low in each. On the same structures the error was 0.26 eV (77%) in HSE06-D3(BJ), 0.21 eV (62%) in rev-vdW-DF2, 0.19 eV (57%) in RPBE. An apparent activation energy of sticking is only a rough measure of the saddle's energy from the gas. RPBE has no dispersion term, so can put a state that dispersion binds, as it does a large adsorbed molecule, far too high. The methods' agreement is therefore also counted without it."], "members": [{"member": "Ge₂H₆(g) → GeH₃* + GeH₃*", "r²SCAN+rVV10": -0.6, "HSE06-D3(BJ)": -0.77, "rev-vdW-DF2": -0.51, "RPBE": 0.14}, {"member": "SiHCl₃(g) → SiHCl₂* + Cl*", "r²SCAN+rVV10": -0.41, "HSE06-D3(BJ)": -0.56, "rev-vdW-DF2": -0.36, "RPBE": 0.19}, {"member": "SiH₂Cl₂(g) → SiH₂Cl* + Cl*", "r²SCAN+rVV10": -0.46, "HSE06-D3(BJ)": -0.62, "rev-vdW-DF2": -0.41, "RPBE": 0.19}, {"member": "Si₂H₆(g) → SiH₃* + SiH₃*", "r²SCAN+rVV10": -0.55, "HSE06-D3(BJ)": -0.74, "rev-vdW-DF2": -0.46, "RPBE": 0.23}], "agreement": {"margin": 0.03, "all methods but RPBE": {"on_each_member's_sign": {"agree": 4, "disagree": 0}, "on_each_pair's_order": {"agree": 5, "disagree": 0, "too_close_to_tell": 1}}, "all methods": {"on_each_member's_sign": {"agree": 0, "disagree": 4}, "on_each_pair's_order": {"agree": 2, "disagree": 2, "too_close_to_tell": 2}}, "HSE06-D3(BJ) against r²SCAN+rVV10": {"on_each_member's_sign": {"agree": 4, "disagree": 0}, "on_each_pair's_order": {"agree": 5, "disagree": 0, "too_close_to_tell": 1}, "mean_difference": -0.168, "mean_absolute_difference_as_percent_of_the_mean_size": 33.2, "mean_absolute_difference_in_changes_between_members_as_percent_of_their_mean_size": 19.7}, "rev-vdW-DF2 against r²SCAN+rVV10": {"on_each_member's_sign": {"agree": 4, "disagree": 0}, "on_each_pair's_order": {"agree": 6, "disagree": 0}, "mean_difference": 0.07, "mean_absolute_difference_as_percent_of_the_mean_size": 13.9, "mean_absolute_difference_in_changes_between_members_as_percent_of_their_mean_size": 24.2}, "RPBE against r²SCAN+rVV10": {"on_each_member's_sign": {"agree": 0, "disagree": 4}, "on_each_pair's_order": {"agree": 3, "disagree": 2, "too_close_to_tell": 1}, "mean_difference": 0.693, "mean_absolute_difference_as_percent_of_the_mean_size": 137.1, "mean_absolute_difference_in_changes_between_members_as_percent_of_their_mean_size": 95.5}}}, {"quantity": "the reaction energy, in eV", "methods_and_checks": ["Plane-wave PAW DFT on slabs in the DFT code, with no zero-point terms. A learned potential proposed the structures, r²SCAN+rVV10 converged them, and any other method is a single point on those. This sort of step missed our check against measurements. Against 3 measured activation energies of hydrides' and HCl's sticking on Si(001) and Ge(001), with zero-point terms added and the lowest of our mechanisms for each, r²SCAN+rVV10 was off by 0.33 eV on average (98% of their mean size), and too low in each. On the same structures the error was 0.26 eV (77%) in HSE06-D3(BJ), 0.21 eV (62%) in rev-vdW-DF2, 0.19 eV (57%) in RPBE. An apparent activation energy of sticking is only a rough measure of the saddle's energy from the gas. RPBE has no dispersion term, so can put a state that dispersion binds, as it does a large adsorbed molecule, far too high. The methods' agreement is therefore also counted without it."], "members": [{"member": "Ge₂H₆(g) → GeH₃* + GeH₃*", "r²SCAN+rVV10": -1.94, "HSE06-D3(BJ)": -2.15, "rev-vdW-DF2": -1.58, "RPBE": -0.97}, {"member": "SiHCl₃(g) → SiHCl₂* + Cl*", "r²SCAN+rVV10": -1.62, "HSE06-D3(BJ)": -1.86, "rev-vdW-DF2": -1.35, "RPBE": -0.57}, {"member": "SiH₂Cl₂(g) → SiH₂Cl* + Cl*", "r²SCAN+rVV10": -1.52, "HSE06-D3(BJ)": -1.71, "rev-vdW-DF2": -1.24, "RPBE": -0.6}, {"member": "Si₂H₆(g) → SiH₃* + SiH₃*", "r²SCAN+rVV10": -1.95, "HSE06-D3(BJ)": -2.12, "rev-vdW-DF2": -1.58, "RPBE": -0.96}], "agreement": {"margin": 0.03, "all methods but RPBE": {"on_each_member's_sign": {"agree": 4, "disagree": 0}, "on_each_pair's_order": {"agree": 5, "disagree": 0, "too_close_to_tell": 1}}, "all methods": {"on_each_member's_sign": {"agree": 4, "disagree": 0}, "on_each_pair's_order": {"agree": 4, "disagree": 0, "too_close_to_tell": 2}}, "HSE06-D3(BJ) against r²SCAN+rVV10": {"on_each_member's_sign": {"agree": 4, "disagree": 0}, "on_each_pair's_order": {"agree": 5, "disagree": 0, "too_close_to_tell": 1}, "mean_difference": -0.203, "mean_absolute_difference_as_percent_of_the_mean_size": 11.5, "mean_absolute_difference_in_changes_between_members_as_percent_of_their_mean_size": 14.3}, "rev-vdW-DF2 against r²SCAN+rVV10": {"on_each_member's_sign": {"agree": 4, "disagree": 0}, "on_each_pair's_order": {"agree": 5, "disagree": 0, "too_close_to_tell": 1}, "mean_difference": 0.32, "mean_absolute_difference_as_percent_of_the_mean_size": 18.2, "mean_absolute_difference_in_changes_between_members_as_percent_of_their_mean_size": 23.6}, "RPBE against r²SCAN+rVV10": {"on_each_member's_sign": {"agree": 4, "disagree": 0}, "on_each_pair's_order": {"agree": 4, "disagree": 0, "too_close_to_tell": 2}, "mean_difference": 0.983, "mean_absolute_difference_as_percent_of_the_mean_size": 55.9, "mean_absolute_difference_in_changes_between_members_as_percent_of_their_mean_size": 25.5}}}]}